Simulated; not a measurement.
{"formula": "CrNb3S6", "space_group": "P6_322", "property": "orbital make-up of the electronic states", "method": {"name": "r²SCAN, with Löwdin's projections of the states", "program": "our DFT code", "known_error": "In our tests on 61 crystals, our DFT code and VASP agreed within 0.05 eV on a centre and 1 point on a share nine times in ten, but another choice of orbitals often changes a share by 10 to 60% of itself, and typically moves a centre by 0.1 eV, or by 0.3 for an early metal's d and 0.7 for a metal's p."}, "notes": ["Our DFT code projects the states on free atoms' orbitals, made orthogonal by Löwdin's method, and our own script averages over energy, so counts and shares are approximate.", "A shell's centre is the mean energy of the middle 80% of its filled states, over all its element's atoms, and its marks are the means around their 10% and 90% points. Its count includes its share of the bonds, so a formally empty shell has one too.", "Energies are from the Fermi level, and states are counted down to −17 eV. A shell may have gaps between its marks, so its centre is a mean and needn't be a level. Weight in a distant band can pull a mark far out, and the centre too.", "Densities of states are of both spins, and are converged to about 5%, except beside narrow peaks and in dips. Those at the Fermi level are averaged over about 0.1 eV, so beside a steep edge they take in its tail.", "The rest of the states lies in shells that aren't named, such as most elements' outer s, or in no orbital, as between the atoms. Most metals' empty p shells aren't projected on, so their neighbours' counts and shares take in part of that weight.", "The remaining notes are on the crystal's structure and ground state.", "Without a U, r²SCAN can turn an insulating sulfide or selenide with moments into a metal, as r²SCAN did GaV₄S₈ in our tests, though most such metals had no gap in HSE06 either.", "r²SCAN can give a metal moments that are too large, or that the real one lacks, and can choose the wrong order."], "structure": {"cell": {"a": 5.786, "c": 12.206}, "sites": [["Cr", "2c", "1/3", "2/3", 0.25], ["Nb", "2a", 0, 0, 0], ["Nb", "4f", "1/3", "2/3", 0.5036], ["S", "12i", 0.0035, 0.3349, 0.1288]], "relaxed_in": "r²SCAN", "starting_structure": "a calculated one from the Materials Project"}, "values": {"filled_shells": {"Cr 3d": {"electrons_per_atom": 4.8, "centre_eV": -3.18, "lower_mark_eV": -6.4, "upper_mark_eV": -1.2}, "Nb 4d": {"electrons_per_atom": 4.2, "centre_eV": null, "lower_mark_eV": null, "upper_mark_eV": -0.8}, "S 3p": {"electrons_per_atom": 4.5, "centre_eV": -4.4, "lower_mark_eV": -6.4, "upper_mark_eV": -2.4}}, "states_at_the_fermi_level_per_eV_per_atom": 0.13, "mean_states_per_eV_per_atom_in_ranges_from_the_fermi_level": {"−1.5 to 0 eV": 0.39, "−0.3 to 0 eV": 0.1, "0 to 0.3 eV": 0.23, "0 to 1.5 eV": 0.34}, "shares_at_the_fermi_level_percent": {"Nb 4d": 46, "Cr 3d": 27, "S 3p": 20, "the rest": 7}, "states_at_the_fermi_level_per_eV_per_atom_of_its_element": {"Cr 3d": 0.35, "Nb 4d": 0.2, "S 3p": 0.043}}, "ground_state": {"method": "r²SCAN", "program": "our DFT code", "energy_above_hull_meV_per_atom": 0, "magnetic_order": "ferromagnetic"}, "notes_on_the_results": {"notes": ["Part of Nb 4d lies far down, among the s bands, which pull its lower mark down to −9.5 eV, and can pull its centre too, which comes out at −3.48 eV, so neither is given as a value.", "Within 1.5 eV of the Fermi level the density of states, per eV and atom and averaged over about 0.1 eV, is highest (0.73) at −1.20 eV. It stays above half of that from −1.43 to −0.83 eV. Within 1.5 eV of the Fermi level it is lowest (0.10) at −0.15 eV."]}, "run_times": {"this_property": ["Our DFT code, r²SCAN single point with density of states (20 atoms, 147 k-points, 1,014-point k-mesh for the density of states, spin-polarised): 84 s on 16 vCPUs (AMD EPYC)."]}}